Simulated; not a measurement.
{"formula": "Rb3TlZn2F8", "space_group": "P-3m1", "property": "relaxed structure and formation energy", "method": {"name": "r²SCAN", "program": "our DFT code", "known_error": "On oxides and halides in our tests, it missed measured formation enthalpies by 0.07 eV per atom and volumes by 1% on average. Its competing phases and elements may have used any of our builds. Put on one zero, their energies agreed within 0.13 meV per atom in nine of ten, but about one magnetic run in fifty ended in another state."}, "notes": ["A learned potential took the relaxation's first steps, and DFT finished it. No distortion of lower symmetry was looked for, except any that an order of spins or orbitals brings, so the crystal may be unstable against one.", "The values with spin–orbit coupling rest on a further run, with no atom moved. All the others leave it out. In our tests on six compounds, our DFT code and VASP differed by 0.01 eV per atom on average in the coupling's effect on the formation energy.", "The hull is built from a list of measured and predicted phases of these elements, in the same method. Most of those were relaxed by a learned potential and then loosely by DFT, which in a few left the potential's cell as it was.", "Without spin–orbit coupling, which lowers free atoms of Tl, Pb, Bi and Po, the cohesive energy is too high.", "A label such as Rb1 counts that element's sites, in the structure's order.", "The formation energy is relative to bcc Rb, hcp Tl, hcp Zn and F₂ molecules.", "Our list of phases has no other structure of this formula, so none was compared.", "Without spin–orbit coupling, the gap in r²SCAN of a halide of Tl or Pb is typically about 10% too narrow."], "structure": {"cell": {"a": 6.309, "c": 8.167}, "sites": [["Rb", "1a", 0, 0, 0], ["Rb", "2d", "1/3", "2/3", 0.3594], ["Tl", "1b", 0, 0, 0.5], ["Zn", "2d", "1/3", "2/3", 0.818], ["F", "2d", "1/3", "2/3", 0.0443], ["F", "6i", 0.177, 0.823, 0.7143]], "relaxed_in": "r²SCAN", "before_relaxation": {"source": "a calculated one from the Alexandria database", "space_group": "P-3m1", "cell": {"a": 6.497, "c": 8.305}, "sites": [["Rb", "1a", 0, 0, 0], ["Rb", "2d", "1/3", "2/3", 0.3495], ["Tl", "1b", 0, 0, 0.5], ["Zn", "2d", "1/3", "2/3", 0.8111], ["F", "2d", "1/3", "2/3", 0.0378], ["F", "6i", 0.1772, 0.8228, 0.7114]]}}, "values": {"formation_energy_eV_per_atom": -2.589, "energy_above_hull_meV_per_atom": 114, "cohesive_energy_eV_per_atom": 3.61, "band_gap_eV": 4.36, "gap_is_direct": false, "least_direct_gap_eV": 4.69, "density_g_per_cm3": 4.39, "volume_Å3_per_atom": 20.11, "magnetic_order": "none", "formation_energy_with_spin_orbit_eV_per_atom": -2.575, "band_gap_with_spin_orbit_eV": 4.27, "least_direct_gap_with_spin_orbit_eV": 4.54, "dimensions_of_bonding": 3, "is_polar": false, "nearest_neighbours_Å": {"Zn–F": 1.85, "Rb–F": 2.57, "Tl–F": 2.61}, "neighbours": {"Rb1": "12 F (6 at 3.03 and 6 at 3.66 Å) [distorted RbF₁₂ icosahedron]", "Rb2": "10 F (1 at 2.57, 6 at 3.21 and 3 at 3.36 Å)", "Tl": "6 F at 2.61 Å [TlF₆ octahedron, angles 80 to 100°]", "Zn": "4 F (1 at 1.85 and 3 at 1.91 Å) [ZnF₄ tetrahedron, angles 102 to 116°]", "F1": "1 Zn at 1.85 Å and 4 Rb (1 at 2.57 and 3 at 3.66 Å)", "F2": "1 Zn at 1.91 Å, 1 Tl at 2.61 Å (Zn–F–Tl 164°) and 4 Rb (1 at 3.03, 2 at 3.21 and 1 at 3.36 Å)"}, "shortest_distances_of_other_pairs_Å": {"Rb–Zn": 3.75, "Rb–Tl": 3.82}, "lowest_mixture_of_other_formulas": [{"formula": "Rb3Zn2F7", "space_group": "I4/mmm", "share_of_atoms": 0.857, "formation_energy_eV_per_atom": -2.84, "structure_is_by_analogy": true}, {"formula": "TlF", "space_group": "Pbcm", "share_of_atoms": 0.143, "formation_energy_eV_per_atom": -1.882, "structure_is_from": "the Materials Project"}], "energy_above_that_mixture_meV_per_atom": 114}, "notes_on_the_results": {"notes": ["Through its 6 F, Tl shares corners with 6 Zn. Through its 4 F, Zn shares corners with 3 Tl. That count leaves out Rb.", "No moments survive from a start with parallel spins.", "The band gap is indirect, from K to A. The least direct gap lies at M."]}, "run_times": {"relaxation_and_ground_state": ["The learned potential PET-MAD, first guess at the structure, which DFT may not use (14 atoms): 11 s on 4 vCPUs (Intel Xeon).", "Our DFT code, r²SCAN single point, 3 runs (14 atoms): from 8 s (36 k-points) to 16 s (144 k-points) on 4 vCPUs (Intel Xeon), summing to 39 s.", "Our DFT code, r²SCAN relaxation (14 atoms, 36 k-points, 5 steps): 18 s on 4 vCPUs (Intel Xeon).", "Our DFT code, r²SCAN single point with band energies, 2 runs (14 atoms, 36 k-points): 18 s (bands at 20 k-points) and 23 s (bands at 47 k-points) on 4 vCPUs (Intel Xeon).", "Our DFT code, r²SCAN+SOC single point with band energies (14 atoms, 36 k-points, bands at 10 k-points): 10 s on 16 vCPUs (Intel Xeon).", "Together these used 9.9 vCPU-minutes."]}}